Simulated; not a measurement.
{"formula": "TbBi2O4Br", "space_group": "P4/mmm", "property": "point defect", "of": {"defect": "Bi vacancy"}, "method": {"name": "HSE06 supercell at one k-point, with the atoms held where r²SCAN left them after a search in PBEsol, and corrected for its size", "program": "VASP 6.6.1, with our DFT code for the band gap and the permittivities, and pydefect 0.10.1 for the correction"}, "notes": ["Charges from +3 to −3 were calculated, in a supercell of 64 atoms whose images lie 11.0 Å apart. There, at one mean-value k-point, away from Γ, VASP relaxed 33 defect structures with PBEsol, and then, with r²SCAN, the best at each charge that the defect held. A relaxation stops, often at its first step in the second functional, once it is predicted to gain under 4 meV more in the first or 8 meV in the second, and that gain is counted. One that runs out of steps may have up to 50 meV left. The size correction (after Kumagai and Oba) uses a static permittivity of 16 to 28 by axis.", "At a charge of −1 or above, the vacancy's holes can bond the anions around it in many ways. So further starting structures brought those anions together, or moved one towards the empty site. The most promising new structures, if any, were also relaxed in r²SCAN, and count where it finds them clearly lower. A still lower one isn't ruled out. A real Tb ion may take a hole itself, and turn tetravalent, so a state or level that has holes on other atoms may not be real.", "Each charge's spin was chosen at a k-point that splits degenerate levels, and in PBEsol unless another came close there, so a higher one may be the true one. Only the nearest neighbours are listed, so longer bonds may be left out.", "The remaining notes are on the crystal's structure and ground state.", "Tb is calculated as trivalent, with its 4f electrons held in the core, so their moment and levels are left out. Its PAW file is pslibrary's, regenerated with an added f projector that was set by agreement with VASP.", "Tb's filled 4f level can really lie above the anions' bands, and narrow the gap greatly.", "The gap in r²SCAN is typically 20 to 30% too narrow, by our tests.", "With spin–orbit coupling a gap in r²SCAN is usually too narrow, so it needn't be nearer the real one than the gap without.", "The ground state's values with spin–orbit coupling are our DFT code's without it, plus the changes that VASP finds in r²SCAN, since our DFT code can't add it with our PAW files that hold 4f electrons in the core."], "caution": "Some of these results are doubtful; see the notes after them.", "structure": {"cell": {"a": 3.886, "c": 9.265}, "sites": [["Tb", "1a", 0, 0, 0], ["Bi", "2h", 0.5, 0.5, 0.2683], ["O", "4i", 0, 0.5, 0.1497], ["Br", "1b", 0, 0, 0.5]], "relaxed_in": "r²SCAN", "starting_structure": "a measured one from the Crystallography Open Database"}, "values": {"host_band_gap_eV": 2.27, "stable_charges": [2, 1, -3], "further_charges_may_be_stable": true, "transition_levels": [{"charges": "+2/+1", "above_valence_band_eV": 0.67, "below_conduction_band_eV": 1.6}, {"charges": "+1/-3", "above_valence_band_eV": 1.0, "below_conduction_band_eV": 1.28}]}, "ground_state": {"method": "r²SCAN", "program": "our DFT code", "energy_above_hull_meV_per_atom": 0, "magnetic_order_without_4f_moments": "none"}, "notes_on_the_results": {"notes": ["VASP then ran HSE06 on eight of the defect's structures and on the perfect cell, with the atoms held. Those are the states that were stable in r²SCAN or might become so, and the hybrid hasn't tested any other charge. The valence-band top is the perfect cell's highest level, moved by r²SCAN's step from its k-point to the true top, and the gap of 2.3 eV is HSE06's by our DFT code. These values leave out spin–orbit coupling, which narrows the ground state's gap by 0.18 eV. The 4f electrons of Tb are held in the core, so any band edge, level or trapping that they would bring is left out.", "As the Fermi level rises through the gap, the defect's charge goes from +2 to +1, then −3. (+2/+1) lies 0.67 eV above the valence-band top and 1.60 eV below the conduction-band bottom. (+1/−3) lies 1.00 eV above the valence-band top and 1.28 eV below the conduction-band bottom. It takes more than one electron at once (negative U), and there the charge 0 lies 0.01 eV higher, −1 lies 0.33 eV higher and −2 lies 0.45 eV higher.", "Counting from the valence-band top, the study from r²SCAN's energies, in the same gap, has (+2/+1) at 0.58 eV; (+1/−3) at 0.90 eV.", "At a charge of −3, its 4 nearest O (at first 2.23 Å away) move about 0.3 Å outwards. At a charge of +1, with two unpaired electrons and 93% of the atoms' spin on two O, one O atom nearby moves 1.0 Å towards the site, and then has 1 O at 1.23 Å, while one other O atom moves 1.0 Å towards the site. At a charge of +2, with one unpaired electron and 92% of the atoms' spin on three O, one O atom nearby moves 2.5 Å, into the empty site, and then has 2 O at 1.35 to 1.37 Å.", "At a charge of 0, HSE06 leaves a force of 2.2 eV/Å, net of any in the perfect cell, on an atom of a localised state that misses being stable by 0.01 eV, so that state might gain up to some tenths of an eV by relaxing.", "The remaining notes are on the crystal's structure and ground state.", "The ground state's band edges weren't searched for again with spin–orbit coupling, so its gap with that may be too wide."], "on_the_method": {"known_error": "This sort of defect wasn't checked systematically, but donors' levels deeper than 0.1 eV were 0.3 eV from measured ones on average, and anion vacancies' 0.5 eV."}}, "run_times": {"this_property": ["Our DFT code, r²SCAN single point, 2 runs (8 atoms): 11 s (72 k-points) and 13 s (256 k-points) on 4 vCPUs (Intel Xeon).", "Our DFT code, HSE06 single point with band energies (8 atoms, 72 k-points, bands at 2 k-points): 33 s on 16 vCPUs (Intel Xeon).", "Our DFT code, r²SCAN single point with band energies (8 atoms, 128 k-points, bands at 4 k-points): 14 s on 4 vCPUs (Intel Xeon).", "Our DFT code, r²SCAN DFPT Γ-point phonons, permittivity and Born charges with their ground state (8 atoms, 100 k-points, 400-point k-mesh for the field's response in a reduced basis, 1,176-point k-mesh for the sum of the electric susceptibility): 80 s on 16 vCPUs (AMD EPYC).", "pydefect, finite-size charge corrections, 48 runs: 1 to 5 s each on 4 vCPUs (AMD EPYC), summing to 1.8 min.", "Its runs, timed or not, include those on the perfect crystal, and the semilocal search for the defect's structures."]}}